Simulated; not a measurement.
{"formula": "Y8Ge3CTe4", "space_group": "R-3m", "property": "relaxed structure and formation energy", "method": {"name": "r²SCAN+rVV10", "program": "dft"}, "notes": ["A learned potential took the relaxation's first steps, and DFT finished it. No distortion of lower symmetry was looked for, except any that an order of spins or orbitals brings, so the crystal may be unstable against one.", "The values with spin–orbit coupling rest on a further run, with no atom moved. All the others leave it out.", "The hull is built from a list of measured and predicted phases of these elements, in the same method. Most of those were relaxed by a learned potential and then loosely by DFT, which in a few left the potential's cell as it was.", "In our tests the cohesive energies of 22 transition metals missed by 0.4 eV per atom on average, and a compound carries its elements' errors in proportion.", "A label such as Y1 counts that element's sites, in the structure's order.", "Our list of phases has no other structure of this formula, so none was compared."], "caution": "Some of these results are doubtful; see the notes after them.", "structure": {"cell": {"a": 8.273, "c": 21.134}, "sites": [["Y", "6c", 0, 0, 0.2407], ["Y", "18h", 0.1559, 0.8441, 0.5687], ["Ge", "9d", 0.5, 0, 0.5], ["C", "3b", 0, 0, 0.5], ["Te", "3a", 0, 0, 0], ["Te", "9e", 0.5, 0, 0]], "relaxed_in": "r²SCAN+rVV10", "before_relaxation": {"source": "a calculated one from the Alexandria database", "space_group": "R-3m", "cell": {"a": 8.314, "c": 21.25}, "sites": [["Y", "6c", 0, 0, 0.241], ["Y", "18h", 0.1551, 0.8449, 0.5687], ["Ge", "9d", 0.5, 0, 0.5], ["C", "3b", 0, 0, 0.5], ["Te", "3a", 0, 0, 0], ["Te", "9e", 0.5, 0, 0]]}}, "values": {"formation_energy_eV_per_atom": -1.31, "energy_above_hull_meV_per_atom": 42, "cohesive_energy_eV_per_atom": 5.35, "band_gap_eV": 0.0, "states_at_fermi_level_per_eV_per_atom": 0.08, "unenhanced_sommerfeld_coefficient_mJ_per_K2_per_mol_of_atoms": 0.18, "density_g_per_cm3": 5.77, "volume_Å3_per_atom": 26.1, "magnetic_order": "none", "formation_energy_with_spin_orbit_eV_per_atom": -1.307, "band_gap_with_spin_orbit_eV": 0.0, "states_at_fermi_level_with_spin_orbit_per_eV_per_atom": 0.09, "dimensions_of_bonding": 3, "is_polar": false, "nearest_neighbours_Å": {"Y–C": 2.66, "Y–Ge": 2.85, "Y–Te": 3.09}, "neighbours": {"Y1": "3 Ge at 2.85 Å and 3 Te at 3.09 Å", "Y2": "1 C at 2.66 Å, 2 Ge at 2.87 Å, 3 Te (2 at 3.10 and 1 at 3.28 Å) and 2 Y at 3.66 Å", "Ge": "6 Y (2 at 2.85 and 4 at 2.87 Å) [octahedron, angles 80 to 100°]", "C": "6 Y at 2.66 Å [CY₆ octahedron, angles 87 to 93°]", "Te1": "6 Y at 3.28 Å [TeY₆ octahedron, angles 84 to 96°]", "Te2": "6 Y (2 at 3.09 and 4 at 3.10 Å) [TeY₆ octahedron, angles 77 to 103°]"}, "lowest_mixture_of_other_formulas": [{"formula": "Y2GeTe", "space_group": "R-3m", "share_of_atoms": 0.75, "formation_energy_eV_per_atom": -1.43, "structure_is_from": "Alexandria"}, {"formula": "Y2CTe", "space_group": "P6_3/mmc", "share_of_atoms": 0.25, "formation_energy_eV_per_atom": -1.118, "structure_is_from": "OQMD"}], "energy_above_that_mixture_meV_per_atom": 42}, "notes_on_the_results": {"notes": ["The states at the Fermi level are averaged over about 0.1 eV. Its bands overlap so little that this average may be what gives it most of them, so they and the Sommerfeld coefficient are only rough.", "Through its 3 Te, Y1 shares edges with 3 Y, and corners with 9 Y (Y–Te–Y 84 to 180°). Through its 1 C and 3 Te, Y2 shares edges with 5 Y, and corners with 10 Y (Y–C/Te–Y 84 to 180°). That count leaves out Ge.", "The formation energy is relative to hcp Y (ferromagnetic in r²SCAN+rVV10, unlike the real metal; the moments lower that metal by about 40 meV per Y atom), diamond Ge, graphite and trigonal Te.", "No lower state came from starting with parallel spins.", "It has no gap, as the valence and conduction bands overlap, by at least 0.11 eV.", "With spin–orbit coupling it has no gap, as the valence and conduction bands overlap by at least 0.11 eV. Without it there is none, as they overlap by at least 0.11 eV. The two overlaps come from different k-points, so a change in them needn't all be the coupling's.", "Its bands, in r²SCAN+rVV10, touch or overlap only slightly, and that functional can close a real gap."], "on_the_method": {"known_error": "On compounds with a large volume per atom in our tests, it missed measured formation enthalpies by 0.06 eV per atom and volumes by 1.7% on average. Its competing phases and elements may have used any of our builds. Put on one zero, their energies agreed within 0.13 meV per atom in nine of ten, but about one magnetic run in fifty ended in another state."}}, "run_times": {"relaxation_and_ground_state": ["The learned potential PET-MAD, first guess at the structure, which DFT may not use (16 atoms): 11 s on 4 vCPUs (AMD EPYC).", "r²SCAN+rVV10 single point, 2 runs (16 atoms): 9 s (108 k-points, light settings) and 18 s (3×3×3 k-mesh, spin-polarised) on 4 vCPUs (AMD EPYC).", "r²SCAN+rVV10 single point, 4 runs (16 atoms): from 7 s (128 k-points) to 24 s (8×8×8 k-mesh) on 16 vCPUs (AMD EPYC), summing to 48 s.", "r²SCAN+rVV10 relaxation, 2 runs (16 atoms): 10 s (98 k-points, 3 steps) and 11 s (4×4×4 k-mesh, 5 steps) on 16 vCPUs (AMD EPYC).", "r²SCAN+rVV10 single point with band energies, 4 runs (16 atoms, 5×5×5 k-mesh): from 15 s (bands at 55 k-points) to 28 s (bands at 212 k-points) on 16 vCPUs (AMD EPYC), summing to 78 s.", "r²SCAN+rVV10 single point with density of states (16 atoms, 4×4×4 k-mesh, 8×8×8 k-mesh for the density of states): 18 s on 16 vCPUs (AMD EPYC).", "r²SCAN+rVV10+SOC single point with density of states (16 atoms, 4×4×4 k-mesh, 8×8×8 k-mesh for the density of states): 34 s on 16 vCPUs (AMD EPYC).", "r²SCAN+rVV10+SOC single point with band energies (16 atoms, 4×4×4 k-mesh, bands at 10 k-points): 19 s on 16 vCPUs (AMD EPYC).", "Together these used 61 vCPU-minutes."]}}